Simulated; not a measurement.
{"formula": "MgZnSeS", "space_group": "P3m1", "property": "infrared spectrum", "method": {"name": "r²SCAN, from the harmonic vibrations at Γ and the Born charges", "program": "dft", "known_error": "In our tests of r²SCAN on 200 measured infrared and Raman lines of 41 crystals, half of the frequencies were within 1.6% and nine in ten within 7%, soft ones worst, but no intensity was compared with a measurement."}, "notes": ["By symmetry, the optical modes are 3A1 + 3E, seen in both Raman and infrared spectra.", "Only a few kinds of bond are examined in naming a mode's motion, so it may also stretch others.", "The lines are at their harmonic, transverse frequencies. Stability away from Γ wasn't calculated. Intensities are areas, averaged over directions and for a mole of the formula as it's written. A relative one has the largest as 100. Brackets give the direction of the field that is absorbed. Only the main shares of the kinetic energy are given.", "The remaining notes are on the crystal's structure and ground state.", "The gap in r²SCAN is typically 20 to 30% too narrow, by our tests."], "values": {"infrared_active_lines": 6, "strongest_line_cm-1": 349, "its_intensity_km_per_mol": 479, "total_intensity_km_per_mol": 1149, "highest_polar_longitudinal_frequency_cm-1": 389, "lines": [{"frequency_cm-1": 73, "symmetry": "E (⊥ c)", "relative_intensity": 0, "raman_active": true, "kinetic_energy": "S 39%, Mg 33%, Zn 15%"}, {"frequency_cm-1": 186, "symmetry": "A1 (∥ c)", "relative_intensity": 7, "raman_active": true, "kinetic_energy": "Zn 50%, Se 47%"}, {"frequency_cm-1": 195, "symmetry": "E (⊥ c)", "relative_intensity": 48, "raman_active": true, "kinetic_energy": "Zn 52%, Se 48%"}, {"frequency_cm-1": 274, "symmetry": "A1 (∥ c)", "relative_intensity": 14, "raman_active": true, "kinetic_energy": "Mg 67%"}, {"frequency_cm-1": 293, "symmetry": "A1 (∥ c)", "relative_intensity": 71, "raman_active": true, "kinetic_energy": "S 72%, Mg 20%", "motion": "stretches Zn–S"}, {"frequency_cm-1": 349, "symmetry": "E (⊥ c)", "relative_intensity": 100, "raman_active": true, "kinetic_energy": "Mg 55%, S 45%", "motion": "stretches Mg–S"}]}, "structure": {"cell": {"a": 4.017, "c": 6.525}, "sites": [["Mg", "1a", 0, 0, 0], ["Zn", "1b", "1/3", "2/3", 0.4746], ["Se", "1a", 0, 0, 0.6025], ["S", "1b", "1/3", "2/3", 0.116]], "relaxed_in": "r²SCAN", "starting_structure": "a calculated one, made by putting other elements into a structure from the Materials Project or the Crystallography Open Database and relaxing it with the learned potential PET-OMat"}, "ground_state": {"method": "r²SCAN", "program": "dft", "energy_above_hull_meV_per_atom": 24, "magnetic_order": "none"}, "notes_on_the_results": {"notes": ["The Born charges, as means over directions and each element's atoms, are 1.97 for Mg, 1.98 for Zn, −1.98 for Se and −1.97 for S."]}, "run_times": {"this_property": ["r²SCAN DFPT Γ-point phonons, permittivity and Born charges with their ground state (4 atoms, 196 k-points, further k-points of its own for the field's response): 39 s on 4 vCPUs (AMD EPYC)."]}}